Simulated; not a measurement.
{"formula": "KLu(SeO4)2", "space_group": "R-3", "property": "effective masses", "method": {"name": "r²SCAN without spin–orbit coupling or phonons, as the bare bands' conductivity masses, averaged over each edge's carriers at 300 K", "program": "The DFT code and BoltzTraP2 26.3.1", "known_error": "We have no test on bands as narrow as its holes', whose masses depend strongly on the functional, and whose real carriers often hop as small polarons, while in our tests the electrons' masses of 12 semiconductors were 8% off HSE06's."}, "notes": ["A carrier's mass is the harmonic mean over directions.", "The distance to the next band is the least at one k-point, among the states within 0.1 eV of the edge.", "r²SCAN puts lutetium's filled 4f level too high, so it may form the valence top here or mix into it, where a real crystal's doesn't.", "The remaining notes are on the crystal's structure and ground state.", "The gap in r²SCAN is typically 20 to 30% too narrow, by our tests."], "caution": "The crystal's structure or ground state is in some doubt; see the notes after the results.", "values": {"electron_mass_mₑ": 0.59, "electron_masses_by_direction_mₑ": {"in the ab plane": 0.57, "along c": 0.63}, "electron_density_of_states_mass_mₑ": 0.57, "effective_density_of_conduction_states_at_300_K_per_cm3": 1.1e+19, "conduction_bottom_at": "Γ", "distance_to_the_next_conduction_band_eV": 1.29, "hole_mass_mₑ": 9.0, "hole_masses_by_direction_mₑ": {"in the ab plane": 10, "along c": 7.6}, "hole_density_of_states_mass_mₑ": 23, "effective_density_of_valence_states_at_300_K_per_cm3": 2.7e+21, "valence_top_at": "Γ", "distance_to_the_next_valence_band_eV": 0.0}, "structure": {"cell": {"a": 5.22, "c": 23.425}, "sites": [["K", "3a", 0, 0, 0], ["Lu", "3b", 0, 0, 0.5], ["Se", "6c", 0, 0, 0.2471], ["O", "6c", 0, 0, 0.316], ["O", "18f", 0.0283, 0.3784, 0.8891]], "relaxed_in": "r²SCAN", "starting_structure": "a calculated one, made by putting other elements into a structure from the Materials Project or the Crystallography Open Database and relaxing it with the learned potential PET-OMat"}, "ground_state": {"method": "r²SCAN", "program": "dft", "energy_above_hull_meV_per_atom": 5, "magnetic_order": "none"}, "notes_on_the_results": {"notes": ["Two bands meet at the valence top, to within 5 meV.", "The remaining notes are on the crystal's structure and ground state.", "The crystal lies 5 meV per atom above another structure of this formula, one built by analogy with a form of KCeS₂O₈, in space group P-1."]}, "run_times": {"this_property": ["r²SCAN single point with band energies (12 atoms, 49 k-points, bands at 56 k-points): 14 s on 4 vCPUs (AMD EPYC).", "r²SCAN single point with band energies, 4 runs (12 atoms, 49 k-points): from 8 s to 20 s (both of those: bands at 320 k-points) on 16 vCPUs, summing to 56 s.", "BoltzTraP2, band interpolation and Boltzmann transport (12 atoms, 6 bands, 461 irreducible k-points): 8 s on 4 vCPUs (AMD EPYC).", "Together these used 16 vCPU-minutes."]}}